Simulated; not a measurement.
{"formula": "Y2Pd4AlSn", "space_group": "P-3m1", "property": "optical response and colour of a metal", "method": {"name": "r²SCAN", "program": "dft", "known_error": "In our tests on 21 metals, its reflectance near 633 nm missed the measured one by 4 percentage points in the median, but by 19 to 28 in copper, TiN and AuAl₂, and in an earlier test by 38 in VN."}, "notes": ["The spectrum is that of independent particles, without local fields or spin–orbit coupling. The free electrons' damping isn't calculated, but taken as 0.1 eV. The transitions between bands are smeared by 0.1 eV, and their lifetimes, which would smooth peaks and dips, are left out.", "A reflectance is a flat surface's at normal incidence, and the colour is that of its mirror reflection in daylight. They and ε are means over polarisations. The film is free-standing and has that mean ε, and the sunlight is AM1.5G. The sphere is far smaller than the wavelength, and a value for a range is a mean over photon energy. The dip is the lowest clear local minimum from 390 to 750 nm, and its place is only rough.", "The lowest plasmon is taken as the first energy at which ε₁ rises through zero with an ε₂ under 2, or under 5 if that zero is sharp. The strongest peak of energy loss can lie far higher. Over 8 eV ε₁ often grazes zero, so the plasmon can be many eV wide, and another zero could have counted. Its energy hasn't been tested against measurement."], "values": {"unscreened_plasma_energy_of_free_electrons_eV": 5.1, "least_unscreened_plasma_energy_over_polarisations_eV": 3.5, "polarisation_of_plasmon_and_onset": "across c", "lowest_plasmon_eV": 12.89, "interband_onset_eV": null, "reflectance_percent": {"450 nm": 34, "550 nm": 34, "633 nm": 67, "650 nm": 69}, "permittivity_at_633_nm": {"ε1": -6.4, "ε2": 6.6}, "dip_in_reflectance": {"wavelength_nm": 510, "reflectance_percent": 29}, "interband_ε2": {"0.5 eV": 76, "0.75 eV": 21, "1 eV": 16, "1.25 eV": 16, "1.5 eV": 13, "2 eV": 5.8, "3 eV": 8.9, "5 eV": 7.7}, "plasmonic_quality_−ε1/ε2_at_633_nm": 0.98, "colour_CIELAB": {"L*": 70, "a*": 23, "b*": 11, "C*": 26}, "sunlight_absorbed_by_an_opaque_piece_percent": 38, "daylight_through_a_10_nm_film_percent": 56, "width_of_hyperbolic_range_eV": 0.0, "absorption_of_a_small_sphere_in_water_um2_per_um3": {"400 to 700 nm": 27, "700 to 1350 nm": 5.0}, "mean_interband_ε2_from_800_to_2500_nm": 22}, "structure": {"cell": {"a": 4.456, "c": 9.069}, "sites": [["Y", "2d", "1/3", "2/3", 0.2467], ["Pd", "2d", "1/3", "2/3", 0.5894], ["Pd", "2d", "1/3", "2/3", 0.9247], ["Al", "1a", 0, 0, 0], ["Sn", "1b", 0, 0, 0.5]], "relaxed_in": "r²SCAN", "starting_structure": "a calculated one from the Open Quantum Materials Database"}, "ground_state": {"method": "r²SCAN", "program": "dft", "energy_above_hull_meV_per_atom": 43, "magnetic_order": "none"}, "notes_on_the_results": {"notes": ["The free electrons' plasma energy is 5.10 eV (5.7 across c and 3.5 along c). The plasmon is given for light polarised across c, where the crystal conducts best. That polarisation's ε₁ first rises through zero at 2.27 eV, but with an ε₂ of 4.0 that is too damped to count as a plasmon. With such a loss a zero counts only if its width is under a fifth of its energy, and this one's width is 0.49 eV. The lowest zero that is sharp, or has little loss, is the plasmon at 12.89 eV.", "Up to 8 eV, the mean ε₂ of the transitions between bands has local peaks of 10 at 3.3 eV and 5.7 at 7.4 eV. For light polarised across c, the ε₂ of the transitions between bands is already over 1 at 0.3 eV, the lowest energy that is looked at, so no onset is given. A clear window, in which it stays under 1 just above the plasmon, is looked for only where the plasmon lies under 5 eV.", "At 633 nm, by axis, ε is −6.4 + 3.8i across c and −6.4 + 12i along c. Depending on the polarisation, it reflects 71% across c and 59% along c, a contrast of 12 points.", "Between 0.5 and 5 eV, a small sphere of it in water absorbs with its most prominent peak at 2.10 eV, where its cross-section for each volume is 52 μm² per μm³ and ε is −3.3 + 3.4i for the polarisation that absorbs most. The sphere's plasmon needs ε₁ near −3.5 and a small ε₂.", "From 5.43 eV to 7.38 eV, ε₁ is negative for one polarisation and positive for another, and that is the widest of several such stretches. But to count as hyperbolic it has to be larger in size than ε₂ in both, and no such range is 0.05 eV wide. Within that stretch it comes nearest at 6.08 eV, where ε is −1.9 + 4.8i across c and 1.2 + 5.2i along c."]}, "run_times": {"this_property": ["r²SCAN single point with independent-particle optics (8 atoms, 450 k-points, 133 bands, k·p interpolation between the k-points): 76 s on 4 vCPUs (AMD EPYC)."]}}